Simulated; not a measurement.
{"material": "amorphous SiO₂/largely crystalline HfO₂ with an oxide layer of 75% Yb and 25% Ba", "family": "dipole layers between amorphous silica and largely crystalline hafnia", "design": {"dopant": "Ba", "codopant": "Yb", "share": 75}, "added_cations_1e14_per_cm2": {"Ba": 1.81, "Yb": 5.44}, "method": "Learned potentials made this structure. NEP89 quenched the two films, and PET-MAD relaxed them, and then, with every mass set to 25 u, melted the middle of the stack at 5000 K, held it at 3200 K for 4.5 ps, cooled it to 1400 K in 9 ps and then to 100 K, and relaxed it. r²SCAN in VASP at 420 eV (PAW, Γ point, dipole correction) then relaxed it for up to 12 steps, towards 0.12 eV/Å. Atoms tagged 0 stayed where the potentials put them, and those tagged 2 moved as one body. A threshold shift is the vacuum step of a blank, which is the same stack with a layer of HfO₂, less this stack's. The learned potential is poor for open 4f shells, so it melted Lu in place of Yb, and only the DFT relaxation tells the two apart. There Yb is trivalent, with its 4f electrons held in the core, so their levels are left out of the gap. Our DFT code has no PAW file of Eu, Gd or Yb with 4f in the core, so VASP calculated these cells. The undoped ones are our DFT code's.", "check_against_measurements": "This method missed its check: for six elements, differences between mean shifts were 0.32 V off, where 0.25 was allowed and predicting no change gives 0.44. That supports a large change's direction, and not its size. The other quantities are unchecked. No measured shift was compared for Ba. No measured shift was compared for Yb.", "limits": "There is no silicon channel, gate metal or fixed charge, and the layer was put at the interface by hand. The potentials have no explicit long-range electrostatics. PET-MAD's energies favour large dipoles more than r²SCAN's do, so it probably exaggerates differences between layers. The slab's free faces can set its gap. The melt's height is fixed by an assumed volume for each oxide, which the added thickness mostly repeats.", "note": "This is one small glass. Its step scatters from glass to glass by 0.6 to 1.2 V, depending on the layer, so only the mean of many is a prediction. A state's shares are of its weight inside VASP's PAW spheres, and another division would give other shares.", "zero_of_the_shifts": "The blank only adds HfO₂ to HfO₂, which should shift nothing, yet its vacuum step lies 0.26 ± 0.05 V from that of the stack with no layer, for an unknown cause. So the zero of these shifts is unsure by about that much, and those from the blank were mostly more negative than the measured ones.", "threshold_shift_of_all_cells_V": {"mean": -0.688, "standard_error": 0.084, "cells": 128, "mean_from_the_stack_with_no_layer": -0.423}, "r2SCAN": {"vacuum_step_hafnia_less_silica_eV": -1.357, "slab_gap_eV": 3.636, "highest_filled_state_shares": {"O": 0.92, "Si": 0.0, "Hf": 0.03, "Yb": 0.05, "Ba": 0.0}, "lowest_empty_state_shares": {"O": 0.15, "Si": 0.0, "Hf": 0.83, "Yb": 0.01, "Ba": 0.0}, "threshold_shift_V": -0.501, "largest_force_left_eV_per_angstrom": 0.261, "dopants": {"Ba": {"effective_coordination_number": 4.98, "oxygen_bond_angstrom": 2.703, "share_of_its_oxygens_on_Si": 0.45, "share_of_its_oxygens_on_Hf": 0.64}, "Yb": {"effective_coordination_number": 5.26, "oxygen_bond_angstrom": 2.202, "share_of_its_oxygens_on_Si": 0.25, "share_of_its_oxygens_on_Hf": 0.82}}, "Si_O_Si_bridges": 44, "oxygens_on_one_Si": 8, "O_O_bonds": 0}, "structure_from_the_learned_potentials": {"cell_angstrom": [10.5, 10.5, 29.0], "elements": "O O Si O Si O O O O O Si Si O O O O O O O Si O O Si O O O O O Si O O O O Si O Si O Si O O Si O O O Si O O O Si O Si Si Si Si Si O O O O O O O O O Si Si Si Si O Si O Si Hf O O O Hf Hf O O O O O O Hf Hf O O O O O O O O O O O O O O O Hf Hf O O Hf Hf O O Hf Hf O O O Hf O O Hf Hf Hf O Hf O O O O O Hf O O Hf Hf O Hf O O O O Hf Hf O O Hf Hf O Yb O Yb O Yb Yb Ba O O O Yb O O O O O Yb Ba", "tags": "0001001101111000001110110011010100000101011001001011111111001111100000001122122121212221211112212222221121111222212211221121211222112111121211121111111111111111111", "positions_angstrom": [[3.497, 2.172, 6.1], [4.709, 10.22, 8.427], [0.591, 2.062, 8.462], [7.552, 2.657, 9.177], [2.102, 1.363, 6.11], [1.678, 7.81, 5.002], [0.69, 1.932, 10.074], [3.295, 3.546, 11.735], [9.574, 1.588, 8.118], [8.517, 0.56, 10.39], [6.817, 4.018, 9.58], [0.146, 5.43, 11.539], [5.465, 3.799, 10.423], [1.025, 2.388, 5.445], [9.637, 4.157, 6.193], [4.038, 8.484, 5.654], [7.383, 0.137, 8.069], [5.687, 0.768, 6.26], [4.77, 7.702, 10.709], [4.258, 4.63, 11.093], [0.015, 5.906, 9.966], [10.448, 8.305, 8.735], [4.744, 1.01, 9.462], [7.68, 4.986, 10.553], [1.365, 6.654, 7.383], [8.922, 6.267, 7.814], [8.45, 7.452, 10.192], [2.33, 7.851, 9.662], [2.509, 8.99, 5.76], [9.896, 1.411, 12.547], [2.26, 10.498, 5.235], [3.538, 1.217, 10.52], [4.19, 7.248, 8.031], [8.236, 1.189, 8.937], [9.948, 6.637, 5.467], [6.011, 10.142, 7.401], [7.526, 5.428, 5.773], [3.77, 7.094, 9.586], [5.747, 3.474, 6.175], [8.931, 10.027, 14.507], [4.978, 2.168, 6.715], [9.268, 6.072, 12.272], [0.108, 3.826, 11.716], [4.911, 2.234, 8.358], [9.001, 5.64, 6.322], [6.845, 7.04, 12.243], [5.216, 6.1, 6.135], [1.629, 1.094, 7.659], [0.437, 2.24, 11.676], [0.963, 3.523, 7.822], [5.198, 7.154, 12.202], [9.577, 6.946, 9.115], [4.765, 1.139, 14.725], [3.315, 1.948, 11.976], [7.973, 6.354, 11.331], [3.562, 5.525, 9.932], [4.717, 5.607, 12.298], [1.795, 1.686, 12.41], [6.573, 4.87, 8.228], [2.074, 9.091, 7.313], [6.391, 0.942, 14.726], [5.997, 0.783, 10.419], [7.302, 2.114, 12.336], [4.29, 1.528, 13.185], [7.23, 0.787, 11.474], [6.244, 4.941, 6.621], [4.938, 7.596, 6.663], [1.471, 7.997, 8.308], [6.199, 8.6, 6.935], [1.042, 6.544, 5.784], [1.518, 5.007, 5.5], [0.704, 3.779, 6.22], [0.877, 5.386, 18.249], [0.688, 0.733, 20.148], [6.334, 6.581, 22.182], [9.834, 4.058, 21.993], [10.387, 9.234, 15.667], [8.084, 5.465, 22.475], [8.08, 9.345, 23.928], [6.881, 8.358, 16.048], [6.334, 4.056, 21.991], [0.944, 4.683, 16.36], [2.834, 6.58, 22.184], [3.764, 10.122, 17.758], [4.584, 5.466, 22.474], [1.082, 0.218, 22.46], [8.087, 6.906, 23.995], [7.555, 5.216, 16.76], [9.833, 1.337, 22.174], [8.21, 3.521, 19.424], [9.758, 6.593, 18.362], [9.238, 9.072, 17.434], [4.592, 8.404, 19.538], [4.581, 9.346, 23.932], [4.584, 6.905, 23.998], [0.996, 5.973, 20.387], [6.331, 9.309, 21.979], [4.582, 4.092, 23.944], [9.834, 6.583, 22.173], [4.582, 1.65, 23.989], [9.834, 9.312, 21.977], [6.335, 8.055, 23.565], [4.314, 1.508, 17.992], [9.33, 1.511, 18.185], [2.834, 9.306, 21.978], [3.015, 8.348, 15.112], [7.826, 3.42, 17.465], [8.202, 8.765, 19.937], [4.323, 10.074, 14.974], [1.083, 5.466, 22.473], [9.834, 8.053, 23.56], [1.084, 4.092, 23.945], [1.083, 1.649, 23.991], [0.368, 3.568, 18.829], [2.834, 8.055, 23.566], [2.833, 1.332, 22.173], [6.607, 7.312, 18.327], [5.339, 8.797, 17.576], [9.834, 2.799, 23.573], [6.333, 2.798, 23.571], [5.973, 2.923, 18.03], [8.241, 10.331, 18.627], [8.082, 4.092, 23.947], [2.759, 6.047, 18.396], [2.832, 4.056, 21.99], [1.694, 8.606, 16.635], [8.075, 1.018, 20.391], [4.582, 0.216, 22.459], [1.079, 6.904, 23.995], [6.333, 1.333, 22.177], [8.215, 7.11, 16.91], [9.869, 2.246, 20.047], [8.083, 1.65, 23.993], [9.876, 7.512, 20.172], [1.236, 8.399, 19.63], [2.765, 6.41, 14.838], [4.703, 1.412, 19.972], [1.082, 9.344, 23.931], [2.96, 7.184, 19.985], [8.083, 0.219, 22.46], [4.325, 2.161, 15.881], [2.394, 1.896, 17.952], [6.403, 7.473, 20.264], [2.833, 2.798, 23.569], [7.308, 9.938, 12.347], [8.396, 1.585, 14.11], [6.443, 0.051, 17.936], [1.665, 10.202, 18.241], [0.652, 0.457, 16.378], [0.783, 6.212, 14.489], [6.491, 9.33, 14.225], [4.263, 5.098, 16.376], [8.931, 2.755, 15.877], [1.104, 8.517, 14.116], [4.787, 8.077, 13.423], [0.513, 2.485, 16.86], [8.083, 6.277, 20.514], [4.322, 7.625, 16.446], [1.284, 6.058, 12.422], [4.715, 6.063, 20.468], [9.62, 7.212, 15.489], [6.404, 2.59, 20.233], [10.0, 9.34, 12.042]]}, "structure_after_r2SCAN": {"cell_angstrom": [10.5, 10.5, 29.0], "elements": "O O Si O Si O O O O O Si Si O O O O O O O Si O O Si O O O O O Si O O O O Si O Si O Si O O Si O O O Si O O O Si O Si Si Si Si Si O O O O O O O O O Si Si Si Si O Si O Si Hf O O O Hf Hf O O O O O O Hf Hf O O O O O O O O O O O O O O O Hf Hf O O Hf Hf O O Hf Hf O O O Hf O O Hf Hf Hf O Hf O O O O O Hf O O Hf Hf O Hf O O O O Hf Hf O O Hf Hf O Yb O Yb O Yb Yb Ba O O O Yb O O O O O Yb Ba", "tags": "0001001101111000001110110011010100000101011001001011111111001111100000001122122121212221211112212222221121111222212211221121211222112111121211121111111111111111111", "positions_angstrom": [[3.497, 2.172, 6.1], [4.709, 10.22, 8.427], [0.591, 2.062, 8.462], [7.561, 2.661, 9.17], [2.102, 1.363, 6.11], [1.678, 7.81, 5.002], [0.739, 1.93, 10.059], [3.288, 3.538, 11.71], [9.574, 1.588, 8.118], [8.548, 0.552, 10.37], [6.822, 4.015, 9.581], [0.182, 5.418, 11.517], [5.466, 3.796, 10.417], [1.025, 2.388, 5.445], [9.637, 4.157, 6.193], [4.038, 8.484, 5.654], [7.383, 0.137, 8.069], [5.687, 0.768, 6.26], [4.8, 7.694, 10.682], [4.257, 4.628, 11.081], [0.023, 5.894, 9.947], [10.448, 8.305, 8.735], [4.754, 1.009, 9.456], [7.69, 4.977, 10.554], [1.365, 6.654, 7.383], [8.922, 6.267, 7.814], [8.461, 7.441, 10.194], [2.338, 7.86, 9.659], [2.509, 8.99, 5.76], [9.921, 1.402, 12.477], [2.26, 10.498, 5.235], [3.549, 1.194, 10.511], [4.19, 7.248, 8.031], [8.236, 1.189, 8.937], [9.948, 6.637, 5.467], [6.011, 10.142, 7.401], [7.526, 5.428, 5.773], [3.774, 7.093, 9.58], [5.747, 3.474, 6.175], [9.033, 10.085, 14.401], [4.978, 2.168, 6.715], [9.302, 6.043, 12.262], [0.158, 3.816, 11.699], [4.911, 2.234, 8.358], [9.001, 5.64, 6.322], [6.87, 7.027, 12.241], [5.216, 6.1, 6.135], [1.629, 1.094, 7.659], [0.483, 2.232, 11.649], [0.963, 3.523, 7.822], [5.226, 7.152, 12.175], [9.581, 6.944, 9.112], [4.882, 1.182, 14.662], [3.341, 1.94, 11.956], [8.002, 6.339, 11.334], [3.562, 5.525, 9.921], [4.733, 5.61, 12.28], [1.826, 1.655, 12.396], [6.573, 4.87, 8.228], [2.074, 9.091, 7.313], [6.501, 0.968, 14.639], [6.019, 0.806, 10.398], [7.358, 2.113, 12.295], [4.349, 1.543, 13.14], [7.263, 0.785, 11.44], [6.244, 4.941, 6.621], [4.938, 7.596, 6.663], [1.471, 7.997, 8.308], [6.199, 8.6, 6.935], [1.042, 6.544, 5.784], [1.518, 5.007, 5.5], [0.704, 3.779, 6.22], [0.99, 5.545, 18.161], [0.821, 0.965, 20.025], [6.464, 6.92, 22.027], [9.964, 4.397, 21.837], [10.509, 9.358, 15.57], [8.213, 5.805, 22.319], [8.209, 9.684, 23.773], [6.986, 8.452, 15.932], [6.463, 4.396, 21.835], [0.997, 4.833, 16.278], [2.963, 6.92, 22.028], [3.89, 10.292, 17.667], [4.713, 5.806, 22.319], [1.212, 0.557, 22.305], [8.216, 7.245, 23.839], [7.648, 5.382, 16.641], [9.962, 1.677, 22.019], [8.333, 3.719, 19.251], [9.88, 6.764, 18.24], [9.345, 9.243, 17.333], [4.727, 8.573, 19.376], [4.71, 9.685, 23.777], [4.713, 7.244, 23.842], [1.121, 6.21, 20.242], [6.46, 9.648, 21.823], [4.711, 4.431, 23.788], [9.963, 6.923, 22.017], [4.711, 1.989, 23.834], [9.963, 9.651, 21.821], [6.464, 8.395, 23.41], [4.439, 1.664, 17.899], [9.466, 1.703, 18.064], [2.963, 9.646, 21.823], [3.1, 8.419, 15.028], [7.926, 3.59, 17.317], [8.323, 8.993, 19.814], [4.452, 10.114, 14.928], [1.212, 5.805, 22.318], [9.963, 8.393, 23.404], [1.214, 4.431, 23.79], [1.212, 1.989, 23.836], [0.524, 3.734, 18.738], [2.963, 8.394, 23.41], [2.962, 1.672, 22.018], [6.752, 7.526, 18.197], [5.448, 8.966, 17.416], [9.963, 3.139, 23.417], [6.462, 3.138, 23.415], [6.074, 3.112, 17.888], [8.357, 10.54, 18.491], [8.211, 4.431, 23.791], [2.874, 6.174, 18.27], [2.961, 4.396, 21.834], [1.795, 8.756, 16.544], [8.187, 1.248, 20.246], [4.711, 0.556, 22.303], [1.208, 7.244, 23.839], [6.462, 1.672, 22.021], [8.336, 7.256, 16.816], [9.986, 2.454, 19.912], [8.212, 1.989, 23.838], [10.003, 7.748, 20.001], [1.367, 8.603, 19.484], [2.839, 6.494, 14.781], [4.863, 1.605, 19.873], [1.211, 9.684, 23.776], [3.099, 7.358, 19.816], [8.212, 0.559, 22.304], [4.463, 2.232, 15.793], [2.525, 2.052, 17.811], [6.545, 7.741, 20.11], [2.962, 3.138, 23.413], [7.332, 9.906, 12.256], [8.484, 1.639, 14.062], [6.574, 0.213, 17.777], [1.792, 10.371, 18.102], [0.722, 0.609, 16.261], [0.856, 6.278, 14.446], [6.546, 9.356, 14.124], [4.418, 5.217, 16.266], [9.024, 2.898, 15.755], [1.215, 8.608, 14.034], [4.814, 8.1, 13.38], [0.616, 2.639, 16.774], [8.207, 6.517, 20.368], [4.4, 7.739, 16.387], [1.332, 6.059, 12.376], [4.838, 6.285, 20.327], [9.727, 7.351, 15.399], [6.524, 2.869, 20.1], [10.056, 9.344, 12.001]]}, "run_times": ["melt and quench of 2 cells with the learned potential PET-MAD, 64 runs (163 atoms): 3,443 to 9,035 s each on 4 vCPUs (AMD EPYC, Intel Xeon).", "r²SCAN relaxation in VASP, 128 runs (163 atoms): 1,469 to 5,126 s each on 16 vCPUs (AMD EPYC, Intel Xeon).", "HSE06 single point in VASP, 4 runs (163 atoms): 1,320 to 2,649 s each on 16 vCPUs (AMD EPYC, Intel Xeon)."]}